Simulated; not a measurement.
{"formula": "CeHf2N4", "space_group": "Cmcm", "property": "plasma frequency and Fermi velocity", "method": {"name": "r²SCAN", "program": "The DFT code and BoltzTraP2 26.3.1", "known_error": "In our tests on 28 metals, its plasma frequencies missed the measured ones by 13% in the median and were mostly too high, most of all in the magnets Fe and FeSn, at 1.7 and 2.6 times the measured."}, "notes": ["Where Ce's 4f states lie at the Fermi level, their correlation can make the real velocity and plasma frequency far lower.", "The remaining notes are on the crystal's structure and ground state.", "r²SCAN leaves the 4f electron of trivalent Ce at the Fermi level, which can make an insulator a metal. A partly filled 4f shell has several states in r²SCAN, and a calculation can end in one that is up to 0.1 eV per atom above the lowest."], "caution": "Some of these results are doubtful; see the notes after them.", "structure": {"cell": {"a": 3.213, "b": 10.578, "c": 10.611}, "sites": [["Ce", "4c", 0, 0.1093, 0.25], ["Hf", "8f", 0, 0.3665, 0.0672], ["N", "4a", 0, 0, 0], ["N", "4c", 0, 0.458, 0.25], ["N", "8f", 0, 0.2664, 0.6136]], "relaxed_in": "r²SCAN", "starting_structure": "a calculated one from the Alexandria database"}, "values": {"plasma_frequency_eV": null, "rms_fermi_velocity_1e5_m_per_s": null, "resistivity_times_mean_free_path_1e-16_ohm_m2": null}, "ground_state": {"method": "r²SCAN", "program": "dft", "energy_above_hull_meV_per_atom": 4, "magnetic_order": "none"}, "notes_on_the_results": {"notes": ["BoltzTraP2 interpolated the bands from 574 irreducible k-points. The sums over the Fermi surface are at 300 K, without spin–orbit coupling. The plasma frequency is Drude's, unscreened. All electrons are taken to have one mean free path λ, which isn't calculated. Correlations that make electrons heavier are left out. The figures below failed a check, so they are only a guide, and aren't given as values.", "The plasma frequency is 0.24 eV along a, 0.23 along c and 0.16 along b, with a root mean square of 0.21. The root-mean-square velocity is 1.58 × 10⁵ m/s. On their own k-mesh, these sums have 0.009 states per eV and atom at the Fermi level.", "The resistivity times λ is 1500 × 10⁻¹⁶ Ω m² along a, 1700 along c and 2800 along b, with a harmonic mean of 1900. A product of over 999 isn't given as a value, since it is only rough, and the k-mesh's noise can make it far too low.", "With under 0.02 states per eV and atom at the Fermi level the sums are unsure, since the k-meshes may miss or misjudge such small pockets of carriers. The valence and conduction bands overlap by next to nothing, if at all, so the number of carriers depends strongly on the temperature.", "A plasma frequency under 0.2 eV may be mostly the k-mesh's noise.", "The remaining notes are on the crystal's structure and ground state.", "The ground state's bands, in r²SCAN, touch or overlap only slightly, and that functional can close a real gap."]}, "run_times": {"this_property": ["r²SCAN single point with band energies, 5 runs (14 atoms, 240 k-points): from 13 s (bands at 96 k-points) to 22 s (bands at 574 k-points) on 16 vCPUs, summing to 86 s.", "BoltzTraP2, band interpolation and Boltzmann transport, 3 runs (14 atoms, 5 bands): from 2 s (96 irreducible k-points) to 3 s (574 irreducible k-points) on 4 vCPUs (Intel Xeon), summing to 7 s.", "Together these used 23 vCPU-minutes."]}}